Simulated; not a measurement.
{"formula": "Li3Pb2US6", "space_group": "C2/m", "property": "electric field gradients and quadrupole couplings", "method": {"name": "r²SCAN", "program": "dft", "known_error": "In our tests on 74 crystals, none a known magnet or with a U, 83 quadrupole couplings lay typically 10% from the measured ones, but small ones can be far off, and in four salts with nearly degenerate d orbitals Fe's Mössbauer splittings were mostly 1.6 to 3 times too large."}, "notes": ["The gradients are for atoms at rest. Vzz is the tensor's principal value of largest size. A coupling is the size of eQVzz/h, for the isotope's tabulated quadrupole moment Q (Stone, IAEA, INDC(NDS)-0833, 2021). A site's number counts its element's sites in the structure's order.", "Spin–orbit coupling is left out, which can move the gradients at and beside Pb and U. In our tests it moved some heavy elements' by next to nothing, and Bi's in Bi₂Se₃ by over half.", "We haven't compared a gradient at Pb with measurement, so the known error doesn't cover it.", "The gradients are those of the magnetic state, whose order, uneven filling of the orbitals or slight distortion can give a site a gradient or an asymmetry that the structure's symmetry forbids. Where it makes a site's atoms differ, the largest is given. An NQR line leaves out the hyperfine field of that order, which would split it.", "The remaining notes are on the crystal's structure and ground state.", "A partly filled 5f shell has several states in r²SCAN, and a calculation can end in one that is up to 0.1 eV per atom above the lowest, with another gap and another ranking of the magnetic orders.", "The ground state's moments on uranium are the spins alone, without the orbital moments that spin–orbit coupling brings. The real moments on uranium, and their order, may be quite different, or they may vanish.", "r²SCAN puts the filled 5f levels of uranium too high and the empty ones too low, so the real gap may be much wider than r²SCAN's.", "With spin–orbit coupling a gap in r²SCAN is usually too narrow, so it needn't be nearer the real one than the gap without.", "r²SCAN can choose the wrong magnetic order, or give one to a crystal that really has none."], "structure": {"cell": {"a": 6.978, "b": 12.564, "c": 6.533, "beta": 109.21}, "sites": [["Li", "2a", 0, 0, 0], ["Li", "4g", 0, 0.369, 0], ["Pb", "4h", 0, 0.1728, 0.5], ["U", "2d", 0, 0.5, 0.5], ["S", "4i", 0.2645, 0, 0.7426], ["S", "8j", 0.2257, 0.353, 0.7563]], "relaxed_in": "r²SCAN", "starting_structure": "a calculated one from the Alexandria database"}, "values": {"sites": {"Li1": {"Vzz_1e21_V_per_m2": 0.066, "asymmetry": 0.52, "Vzz_axis": "at 82° to its shortest bond (to S)", "isotope": "7Li", "quadrupole_coupling_size_MHz": 0.063, "highest_NQR_line_MHz": 0.033}, "Li2": {"Vzz_1e21_V_per_m2": -0.086, "asymmetry": 0.59, "Vzz_axis": "towards a neighbouring S", "isotope": "7Li", "quadrupole_coupling_size_MHz": 0.083, "highest_NQR_line_MHz": 0.044}, "Pb": {"Vzz_1e21_V_per_m2": 2.71, "asymmetry": 0.64}, "U": {"Vzz_1e21_V_per_m2": null}, "S1": {"Vzz_1e21_V_per_m2": -2.77, "asymmetry": 0.38, "isotope": "33S", "quadrupole_coupling_size_MHz": 4.65, "highest_NQR_line_MHz": 2.38}, "S2": {"Vzz_1e21_V_per_m2": -3.1, "asymmetry": 0.35, "isotope": "33S", "quadrupole_coupling_size_MHz": 5.19, "highest_NQR_line_MHz": 2.65}}}, "ground_state": {"method": "r²SCAN", "program": "dft", "energy_above_hull_meV_per_atom": 12, "magnetic_order": "antiferromagnetic"}, "notes_on_the_results": {"notes": ["In 10²¹ V/m², Vzz comes out as −0.83 (asymmetry 0.51) at U. That isn't given as a value, since the f shell may be partly filled, and this calculation can't be relied on for which of its orbitals are filled."]}, "run_times": {"this_property": ["r²SCAN single point with electric field gradients (24 atoms, 80 k-points, spin-polarised): 60 s on 16 vCPUs (Intel Xeon)."]}}